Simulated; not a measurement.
{"formula": "Zr2CBi", "space_group": "R3m", "property": "orbital make-up of the electronic states", "method": {"name": "r²SCAN, with Löwdin's projections of the states", "program": "our DFT code", "known_error": "In our tests on 61 crystals, our DFT code and VASP agreed within 0.05 eV on a centre and 1 point on a share nine times in ten, but another choice of orbitals often changes a share by 10 to 60% of itself, and typically moves a centre by 0.1 eV, or by 0.3 for an early metal's d and 0.7 for a metal's p."}, "notes": ["Our DFT code projects the states on free atoms' orbitals, made orthogonal by Löwdin's method, and our own script averages over energy, so counts and shares are approximate.", "A shell's centre is the mean energy of the middle 80% of its filled states, over all its element's atoms, and its marks are the means around their 10% and 90% points. Its count includes its share of the bonds, so a formally empty shell has one too.", "Energies are from the Fermi level, and states are counted down to −17 eV. A shell may have gaps between its marks, so its centre is a mean and needn't be a level. Weight in a distant band can pull a mark far out, and the centre too.", "Densities of states are of both spins, and are converged to about 5%, except beside narrow peaks and in dips. Those at the Fermi level are averaged over about 0.1 eV, so beside a steep edge they take in its tail.", "The rest of the states lies in shells that aren't named, such as most elements' outer s, or in no orbital, as between the atoms. Most metals' empty p shells aren't projected on, so their neighbours' counts and shares take in part of that weight.", "These states are calculated without spin–orbit coupling, which would split Bi 6p."], "values": {"filled_shells": {"Zr 4d": {"electrons_per_atom": 3.0, "centre_eV": null, "lower_mark_eV": null, "upper_mark_eV": -0.6}, "C 2p": {"electrons_per_atom": 3.3, "centre_eV": -3.56, "lower_mark_eV": -4.9, "upper_mark_eV": -2.7}, "Bi 6s": {"electrons_per_atom": 1.7, "centre_eV": -11.66, "lower_mark_eV": -13.2, "upper_mark_eV": -8.0}, "Bi 6p": {"electrons_per_atom": 3.5, "centre_eV": -3.47, "lower_mark_eV": -6.1, "upper_mark_eV": -1.0}}, "states_at_the_fermi_level_per_eV_per_atom": 0.42, "mean_states_per_eV_per_atom_in_ranges_from_the_fermi_level": {"−1.5 to 0 eV": 0.37, "−0.3 to 0 eV": 0.34, "0 to 0.3 eV": 0.55, "0 to 1.5 eV": 0.59}, "shares_at_the_fermi_level_percent": {"Zr 4d": 61, "Bi 6p": 30, "C 2p": 4, "Bi 6s": 1, "the rest": 4}, "states_at_the_fermi_level_per_eV_per_atom_of_its_element": {"Zr 4d": 0.52, "C 2p": 0.07, "Bi 6s": 0.014, "Bi 6p": 0.51}}, "structure": {"cell": {"a": 3.46, "c": 21.733}, "sites": [["Zr", "3a", 0, 0, 0], ["Zr", "3a", 0, 0, 0.2218], ["C", "3a", 0, 0, 0.6096], ["Bi", "3a", 0, 0, 0.7785]], "relaxed_in": "r²SCAN", "starting_structure": "a calculated one from the Alexandria database"}, "ground_state": {"method": "r²SCAN", "program": "our DFT code", "energy_above_hull_meV_per_atom": 26, "magnetic_order": "none"}, "notes_on_the_results": {"notes": ["Part of Zr 4d lies far down, among the s bands, which pull its lower mark down to −7.9 eV, and can pull its centre too, which comes out at −2.87 eV, so neither is given as a value.", "Within 1.5 eV of the Fermi level the density of states, per eV and atom and averaged over about 0.1 eV, is highest (0.80) at the upper end of that range. Within 1.5 eV of the Fermi level it is lowest (0.26) at −1.30 eV.", "The remaining notes are on the crystal's structure and ground state.", "Another structure of this formula, one from Alexandria in space group P6_3/mmc, lies 24 meV per atom below the crystal."]}, "run_times": {"this_property": ["Our DFT code, r²SCAN single point with density of states (4 atoms, 12×12×12 k-mesh, 22×22×22 k-mesh for the density of states): 24 s on 16 vCPUs (AMD EPYC)."]}}